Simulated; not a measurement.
{"formula": "BiNi2Se2", "space_group": "P6_3/mmc", "property": "relaxed structure and formation energy", "method": {"name": "r²SCAN+rVV10", "program": "dft", "known_error": "On layered crystals in our tests, it missed measured formation enthalpies by 0.08 eV per atom and volumes by 1.9% on average. Its competing phases and elements may have used any of our builds. Put on one zero, their energies agreed within 0.13 meV per atom in nine of ten, but about one magnetic run in fifty ended in another state."}, "notes": ["A learned potential took the relaxation's first steps, and DFT finished it. No distortion of lower symmetry was looked for, except any that an order of spins or orbitals brings, so the crystal may be unstable against one.", "The values with spin–orbit coupling rest on a further run, with no atom moved. All the others leave it out. In our tests on four compounds of Pb, formation energies lay 0.12 eV per atom below measured enthalpies on average without the coupling, and 0.03 below with it.", "The hull is built from a list of measured and predicted phases of these elements, in the same method. Most of those were relaxed by a learned potential and then loosely by DFT, which in a few left the potential's cell as it was.", "In our tests the cohesive energies of 22 transition metals missed by 0.4 eV per atom on average, and a compound carries its elements' errors in proportion.", "Without spin–orbit coupling, which lowers free atoms of Tl, Pb, Bi and Po, the cohesive energy is too high.", "The states at the Fermi level are averaged over about 0.1 eV.", "Our list of phases has no other structure of this formula, so none was compared."], "structure": {"cell": {"a": 3.805, "c": 15.207}, "sites": [["Bi", "2c", "1/3", "2/3", 0.25], ["Ni", "4e", 0, 0, 0.1511], ["Se", "4f", "1/3", "2/3", 0.5894]], "relaxed_in": "r²SCAN+rVV10", "before_relaxation": {"source": "a calculated one from the Alexandria database", "space_group": "P6_3/mmc", "cell": {"a": 3.875, "c": 16.133}, "sites": [["Bi", "2c", "1/3", "2/3", 0.25], ["Ni", "4e", 0, 0, 0.146], ["Se", "4f", "1/3", "2/3", 0.5986]]}}, "values": {"formation_energy_eV_per_atom": -0.2, "energy_above_hull_meV_per_atom": 111, "cohesive_energy_eV_per_atom": 3.75, "band_gap_eV": 0.0, "states_at_fermi_level_per_eV_per_atom": 0.47, "unenhanced_sommerfeld_coefficient_mJ_per_K2_per_mol_of_atoms": 1.1, "density_g_per_cm3": 8.44, "volume_Å3_per_atom": 19.06, "magnetic_order": "none", "formation_energy_with_spin_orbit_eV_per_atom": -0.174, "band_gap_with_spin_orbit_eV": 0.0, "states_at_fermi_level_with_spin_orbit_per_eV_per_atom": 0.43, "dimensions_of_bonding": 2, "is_polar": false, "nearest_neighbours_Å": {"Ni–Se": 2.39, "Bi–Ni": 2.66}, "neighbours": {"Bi": "6 Ni at 2.66 Å [distorted trigonal prism]", "Ni": "3 Se at 2.39 Å and 3 Bi at 2.66 Å", "Se": "3 Ni at 2.39 Å"}, "shortest_distances_of_other_pairs_Å": {"Ni–Ni": 3.01, "Bi–Bi": 3.8}, "lowest_mixture_of_other_formulas": [{"formula": "Ni3Bi2Se2", "space_group": "C2/m", "share_of_atoms": 0.525, "formation_energy_eV_per_atom": -0.25, "structure_is_from": "the Materials Project"}, {"formula": "NiSe", "space_group": "P6_3/mmc", "share_of_atoms": 0.35, "formation_energy_eV_per_atom": -0.36, "structure_is_from": "the Materials Project"}, {"formula": "Bi2Se3", "space_group": "R-3m", "share_of_atoms": 0.125, "formation_energy_eV_per_atom": -0.439, "structure_is_from": "the Materials Project"}], "energy_above_that_mixture_meV_per_atom": 111}, "notes_on_the_results": {"notes": ["Through its 3 Se, Ni shares corners with 6 Ni (Ni–Se–Ni 106°). That count leaves out Bi.", "The strongest bonds, judged by their lengths, form layers, and the shortest contact between those is Se–Se at 3.50 Å.", "The formation energy is relative to rhombohedral Bi, ferromagnetic fcc Ni and trigonal Se.", "No lower state came from starting with parallel or opposed spins. The first, coarse run had moments, which died in the relaxation."]}, "run_times": {"relaxation_and_ground_state": ["The learned potential PET-OMat, first guess at the structure, which DFT may not use (10 atoms): 11 s on 4 vCPUs (Intel Xeon).", "r²SCAN+rVV10 single point, 8 runs (10 atoms): from 9 s (243 k-points, light settings) to 30 s (243 k-points, spin-polarised, light settings) on 4 vCPUs (Intel Xeon), summing to 2.5 min.", "r²SCAN+rVV10 single point, 3 runs (spin-polarised, light settings): from 4 s (10 atoms, 243 k-points) to 23 s (20 atoms, 150 k-points) on 16 vCPUs, summing to 37 s.", "r²SCAN+rVV10 relaxation, 3 runs (10 atoms): from 19 s to 28 s (both of those: 300 k-points, spin-polarised, 9 steps) on 16 vCPUs (Intel Xeon), summing to 66 s.", "r²SCAN+rVV10 single point with band energies (10 atoms, 300 k-points, bands at 123 k-points): 13 s on 16 vCPUs (Intel Xeon).", "r²SCAN+rVV10 single point with density of states (10 atoms, 128 k-points, 1,024-point k-mesh for the density of states): 9 s on 16 vCPUs (Intel Xeon).", "r²SCAN+rVV10+SOC single point with density of states (10 atoms, 128 k-points, 1,024-point k-mesh for the density of states): 24 s on 16 vCPUs (Intel Xeon).", "Together these used 51 vCPU-minutes."]}}